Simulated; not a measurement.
{"formula": "La8GeTe4S3", "space_group": "R-3m", "property": "plasma frequency and Fermi velocity", "method": {"name": "r²SCAN+rVV10", "program": "The DFT code and BoltzTraP2 26.3.1", "known_error": "In our tests on 28 metals, its plasma frequencies missed the measured ones by 13% in the median and were mostly too high, most of all in the magnets Fe and FeSn, at 1.7 and 2.6 times the measured."}, "notes": ["BoltzTraP2 interpolated the bands from 891 irreducible k-points. The sums over the Fermi surface are at 300 K, without spin–orbit coupling. The plasma frequency is Drude's, unscreened. All electrons are taken to have one mean free path λ, which isn't calculated. Correlations that make electrons heavier are left out."], "structure": {"cell": {"a": 8.674, "c": 22.16}, "sites": [["La", "6c", 0, 0, 0.2624], ["La", "18h", 0.1655, 0.8345, 0.5943], ["Ge", "3a", 0, 0, 0], ["Te", "3b", 0, 0, 0.5], ["Te", "9d", 0.5, 0, 0.5], ["S", "9e", 0.5, 0, 0]], "relaxed_in": "r²SCAN+rVV10", "starting_structure": "a calculated one from the Alexandria database"}, "values": {"plasma_frequency_eV": 2.61, "rms_fermi_velocity_1e5_m_per_s": 4.06, "resistivity_times_mean_free_path_1e-16_ohm_m2": 31.8, "lowest_plasma_frequency_eV": 1.91, "highest_plasma_frequency_eV": 2.9, "resistivity_times_mean_free_path_along_best_axis_1e-16_ohm_m2": 26.3, "resistivity_times_mean_free_path_along_worst_axis_1e-16_ohm_m2": 54.4}, "ground_state": {"method": "r²SCAN+rVV10", "program": "dft", "energy_above_hull_meV_per_atom": 15, "magnetic_order": "none"}, "notes_on_the_results": {"notes": ["The plasma frequency is 2.90 eV in the ab plane and 1.91 along c, with a root mean square of 2.61. On their own k-mesh, these sums have 0.48 states per eV and atom at the Fermi level.", "The resistivity times λ is 26.3 × 10⁻¹⁶ Ω m² in the ab plane and 54.4 along c, with a harmonic mean of 31.8."]}, "run_times": {"this_property": ["r²SCAN+rVV10 single point with band energies, 9 runs (16 atoms, 98 k-points): from 22 s (bands at 28 k-points) to 3.5 min (bands at 891 k-points) on 16 vCPUs (Intel Xeon), summing to 18 min.", "BoltzTraP2, band interpolation and Boltzmann transport, 5 runs (16 atoms): from 2 s (6 bands, 28 irreducible k-points) to 7 s (7 bands, 891 irreducible k-points) on 4 vCPUs (AMD EPYC), summing to 19 s.", "Together these used 4.9 vCPU-hours."]}}